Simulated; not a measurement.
{"formula": "Sr2IrInN", "space_group": "P4/mmm", "property": "optical response and colour of a metal", "method": {"name": "r²SCAN", "program": "dft", "known_error": "In our tests on 21 metals, its reflectance near 633 nm missed the measured one by 4 percentage points in the median, but by 19 to 28 in copper, TiN and AuAl₂, and in an earlier test by 38 in VN."}, "notes": ["The spectrum is that of independent particles, without local fields or spin–orbit coupling. The free electrons' damping isn't calculated, but taken as 0.1 eV. The transitions between bands are smeared by 0.1 eV, and their lifetimes, which would smooth peaks and dips, are left out.", "A reflectance is a flat surface's at normal incidence, and the colour is that of its mirror reflection in daylight. They and ε are means over polarisations. The film is free-standing and has that mean ε, and the sunlight is AM1.5G. The sphere is far smaller than the wavelength, and a value for a range is a mean over photon energy. The dip is the lowest clear local minimum from 390 to 750 nm, and its place is only rough.", "The lowest plasmon is taken as the first energy at which ε₁ rises through zero with an ε₂ under 2, or under 5 if that zero is sharp. The strongest peak of energy loss can lie far higher. Over 8 eV ε₁ often grazes zero, so the plasmon can be many eV wide, and another zero could have counted. Its energy hasn't been tested against measurement."], "structure": {"cell": {"a": 5.58, "c": 3.771}, "sites": [["Sr", "2e", 0, 0.5, 0.5], ["Ir", "1a", 0, 0, 0], ["In", "1c", 0.5, 0.5, 0], ["N", "1b", 0, 0, 0.5]], "relaxed_in": "r²SCAN", "starting_structure": "a calculated one from the Alexandria database"}, "values": {"unscreened_plasma_energy_of_free_electrons_eV": 4.99, "least_unscreened_plasma_energy_over_polarisations_eV": 4.66, "polarisation_of_plasmon_and_onset": "along c", "lowest_plasmon_eV": 12.31, "interband_onset_eV": null, "reflectance_percent": {"450 nm": 42, "550 nm": 60, "633 nm": 72, "650 nm": 72}, "permittivity_at_633_nm": {"ε1": -13, "ε2": 8.4}, "dip_in_reflectance": {"wavelength_nm": 460, "reflectance_percent": 42}, "interband_ε2": {"0.5 eV": 47, "0.75 eV": 38, "1 eV": 31, "1.25 eV": 25, "1.5 eV": 19, "2 eV": 7.2, "3 eV": 6.4, "5 eV": 4.3}, "plasmonic_quality_−ε1/ε2_at_633_nm": 1.5, "colour_CIELAB": {"L*": 82, "a*": 9, "b*": 17, "C*": 19}, "sunlight_absorbed_by_an_opaque_piece_percent": 35, "daylight_through_a_10_nm_film_percent": 53, "width_of_hyperbolic_range_eV": 0.0, "absorption_of_a_small_sphere_in_water_um2_per_um3": {"400 to 700 nm": 30, "700 to 1350 nm": 6.0}, "mean_interband_ε2_from_800_to_2500_nm": 32}, "ground_state": {"method": "r²SCAN", "program": "dft", "energy_above_hull_meV_per_atom": 84, "magnetic_order": "none"}, "notes_on_the_results": {"notes": ["The free electrons' plasma energy is 4.99 eV (4.7 across c and 5.6 along c). The plasmon is given for light polarised along c, where the crystal conducts best. That polarisation's ε₁ first rises through zero at 4.69 eV, but with an ε₂ of 2.5 that is too damped to count as a plasmon. With such a loss a zero counts only if its width is under a fifth of its energy, and this one's width is 1.75 eV. The lowest zero that is sharp, or has little loss, is the plasmon at 12.31 eV.", "Up to 8 eV, the mean ε₂ of the transitions between bands has local peaks of 48 at 0.6 eV, 6.4 at 3.0 eV and 4.7 at 5.3 eV. For light polarised along c, the ε₂ of the transitions between bands is already over 1 at 0.3 eV, the lowest energy that is looked at, so no onset is given. A clear window, in which it stays under 1 just above the plasmon, is looked for only where the plasmon lies under 5 eV.", "At 633 nm, by axis, ε is −7.4 + 6.3i across c and −23 + 13i along c. Depending on the polarisation, it reflects 66% across c and 83% along c, a contrast of 16 points by the unrounded values.", "Between 0.5 and 5 eV, a small sphere of it in water absorbs with its most prominent peak at 3.80 eV, where its cross-section for each volume is 91 μm² per μm³ and ε is −3.0 + 2.5i for the polarisation that absorbs most. The sphere's plasmon needs ε₁ near −3.5 and a small ε₂.", "From 6.84 eV to 8 eV, the highest that is looked at, ε₁ is negative for one polarisation and positive for another, and that is the widest of several such stretches. But to count as hyperbolic it has to be larger in size than ε₂ in both, and no such range is 0.05 eV wide. Within that stretch it comes nearest at 7.32 eV, where ε is −0.61 + 2.2i across c and 0.81 + 2.1i along c."]}, "run_times": {"this_property": ["r²SCAN single point with independent-particle optics (5 atoms, 504 k-points, 252-point k-mesh for the optics, 78 bands, k·p interpolation between the k-points): 39 s on 4 vCPUs (AMD EPYC)."]}}